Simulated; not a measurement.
{"formula": "Cr(PO4)(OH)", "space_group": "P-1", "property": "plasma frequency and Fermi velocity", "method": {"name": "r²SCAN+U (U = 1 eV on Cr)", "program": "The DFT code and BoltzTraP2 26.3.1", "known_error": "In our tests on 28 metals, its plasma frequencies missed the measured ones by 13% in the median and were mostly too high, most of all in the magnets Fe and FeSn, at 1.7 and 2.6 times the measured."}, "notes": ["BoltzTraP2 interpolated the bands from 1850 irreducible k-points. The sums over the Fermi surface are at 300 K, without spin–orbit coupling. The plasma frequency is Drude's, unscreened. All electrons are taken to have one mean free path λ, which isn't calculated. Correlations that make electrons heavier are left out.", "These figures depend on the U, and this method can leave a real Mott insulator metallic.", "These are the figures of the magnetic order that is given, and can change much with that order.", "The remaining notes are on the crystal's structure and ground state.", "r²SCAN+U can choose the wrong magnetic order, or give one to a crystal that really has none."], "caution": "Some of these results are doubtful; see the notes after them.", "values": {"plasma_frequency_eV": 0.25, "rms_fermi_velocity_1e5_m_per_s": 0.86, "resistivity_times_mean_free_path_1e-16_ohm_m2": 743, "lowest_plasma_frequency_eV": 0.16, "highest_plasma_frequency_eV": 0.34, "resistivity_times_mean_free_path_along_best_axis_1e-16_ohm_m2": 447, "resistivity_times_mean_free_path_along_worst_axis_1e-16_ohm_m2": null, "spin_polarisation_of_current_percent": 100}, "structure": {"cell": {"a": 5.148, "b": 5.119, "c": 7.09, "alpha": 105.84, "beta": 107.69, "gamma": 100.98}, "sites": [["Cr", "1a", 0, 0, 0], ["Cr", "1b", 0, 0, 0.5], ["H", "2i", 0.3165, -0.0636, 0.3025], ["P", "2i", 0.3214, 0.6706, 0.7637], ["O", "2i", 0.1006, 0.6806, 0.8672], ["O", "2i", 0.1162, 0.9348, 0.258], ["O", "2i", 0.2559, 0.3647, 0.6119], ["O", "2i", 0.3073, 0.8682, 0.632], ["O", "2i", 0.3768, 0.2415, 0.0729]], "relaxed_in": "r²SCAN+U (U = 1 eV on Cr)", "starting_structure": "a calculated one from the Materials Project"}, "ground_state": {"method": "r²SCAN+U", "program": "dft", "energy_above_hull_meV_per_atom": 36, "magnetic_order": "ferromagnetic"}, "notes_on_the_results": {"notes": ["The plasma frequency is 0.34 eV at 17° from the normal to the ac plane, 0.22 at 20° from [1−10] and 0.16 at 5° from c, with a root mean square of 0.25.", "The resistivity times λ is 447 × 10⁻¹⁶ Ω m² at 18° from the normal to the ac plane, 906 at 20° from [1−10] and 1400 at 8° from c, with a harmonic mean of 743. A product of over 999 isn't given as a value, since it is only rough, and the k-mesh's noise can make it far too low.", "The mean plasma frequency is 0.25 eV for the majority spin and 0.00 eV for the minority spin, which add in squares. In these sums the two spins have 0.03 and 0.00 states per eV and atom. With one relaxation time, the current's spin polarisation is 100%, in favour of the majority spin.", "A plasma frequency under 0.2 eV may be mostly the k-mesh's noise.", "In this method it has few carriers, whose number rests on a slight overlap of the bands, so these figures are only rough.", "The remaining notes are on the crystal's structure and ground state.", "The crystal comes out as a metal with its U, which suits insulators: a U favours moments, and an order of charges or orbitals that would open a gap can be missed."]}, "run_times": {"this_property": ["r²SCAN+U single point with band energies, 7 runs (16 atoms, 768 k-points, spin-polarised): from 60 s (bands at 320 k-points) to 2.2 min (bands at 617 k-points) on 16 vCPUs (Intel Xeon), summing to 11 min.", "BoltzTraP2, band interpolation and Boltzmann transport, 3 runs (16 atoms, 5 bands): from 3 s (244 irreducible k-points) to 22 s (1,850 irreducible k-points) on 4 vCPUs (AMD EPYC), summing to 31 s.", "Together these used 3.0 vCPU-hours."]}}